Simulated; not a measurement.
{"formula": "TlSrVO4", "space_group": "P2_12_12_1", "property": "lattice thermal conductivity", "of": {"temperature_K": 600}, "method": {"name": "the phonons' Boltzmann equation with three-phonon, four-phonon and isotope scattering, and wave-like tunnelling between branches, on forces from r²SCAN", "program": "The DFT code, phono3py 4.13 and FourPhonon 1.3, with our own scripts for the force constants", "known_error": "In our tests near 300 K, some in PBEsol, crystals that were too anharmonic for this method or had imaginary modes came out at 0.3 to 4 times the measured value."}, "notes": ["Wavevectors q are in the reciprocal axes of the conventional cell.", "The vibrations are calculated without spin–orbit coupling, which can shift them with such heavy atoms.", "The remaining notes are on the crystal's structure and ground state.", "In our tests on thirteen oxides of pentavalent V, the gap in r²SCAN was from 13% narrower than the measured one to 30% wider, and more often wider."], "caution": "Some of these results are doubtful; see the notes after them.", "values": {"conductivity_W_per_m_K": null}, "structure": {"cell": {"a": 5.863, "b": 7.572, "c": 10.01}, "sites": [["Tl", "4a", 0.0211, 0.0857, 0.422], ["Sr", "4a", 0.0234, 0.2508, 0.7949], ["V", "4a", 0.0155, 0.5319, 0.418], ["O", "4a", -0.001, 0.4486, 0.5776], ["O", "4a", 0.069, 0.7517, 0.4357], ["O", "4a", 0.238, 0.9923, 0.1643], ["O", "4a", 0.2459, 0.4504, 0.3329]], "relaxed_in": "r²SCAN", "starting_structure": "a measured one from the Crystallography Open Database"}, "ground_state": {"method": "r²SCAN", "program": "dft", "energy_above_hull_meV_per_atom": 0, "magnetic_order": "none"}, "notes_on_the_results": {"notes": ["The conductivity isn't settled, since at 600 K the calculated widths of its phonons are on average 10.7% of their frequencies, and we trust this perturbation theory only up to 8%. Without four-phonon scattering, whose calculated rates are unsure once they are so high, the mean width would be 6.3%. The fitted force constants give no imaginary phonon.", "The solution itself came to 0.67 W/(m K), as a mean over directions. That and the figures below may be far off, and count as no values. In our tests, crystals that were too anharmonic mostly came out at 0.4 to 0.9 times their measured conductivities, but CuI at 4 times. The force constants were fitted to the forces in 70 randomly displaced supercells, with Born charges found by perturbation theory with r²SCAN.", "By direction, the solution came to 0.70 W/(m K) along a, 0.67 along b and 0.64 along c.", "The heat capacity is 2.43 MJ/(m³ K). In displacements as large as classical thermal motion's, the cubic forces are 22% of the harmonic ones. The strongest bonds set that figure, which says little of a loosely held atom. Over all the modes, most of which carry little heat, the phonons' widths are on average 10.7% of their frequencies, and would be 6.3% without four-phonon scattering. Four-phonon collisions make 23% of the scattering of those that carry the heat.", "Half of the heat is carried by phonons below 35 cm⁻¹, and nine tenths below 353, in a spectrum that reaches 888 and whose widest gap runs from 404 to 772. Half is carried by free paths of over 4.4 nm, in modes that hold 0.50% of the heat capacity. Half is carried by phonons that are faster than 1.7 km/s, and half by those that live longer than 2.8 ps. These medians follow whichever modes still carry the heat, so more scattering can raise them.", "By frequency, in steps of 50 cm⁻¹ from zero, the shares of the heat are 64, 11, 7, 3, 2, 0, 2 and 6%, with 4% above 400. By branch, counted from the lowest at each wavevector, the first 6 carry 21, 25, 16, 1, 1 and 0%, and the other 78 together 36%.", "These are the 8 modes with the largest shares of the heat on this mesh of 175 wavevectors, each with its number of equivalent wavevectors, its frequency, speed and lifetime, and their joint share: branch 3 at q = (0, 0, 1/5), ×2, 27 cm⁻¹, 3.7 km/s, 7.0 ps, 5.7%; branch 3 at q = (1/7, 0, 0), ×2, 31 cm⁻¹, 3.2 km/s, 4.7 ps, 3.8%; branch 3 at q = (0, 1/5, 0), ×2, 36 cm⁻¹, 3.3 km/s, 3.8 ps, 3.5%; branch 2 at q = (0, 1/5, 1/5), ×4, 25 cm⁻¹, 2.0 km/s, 6.0 ps, 3.4%; branch 2 at q = (1/7, 0, 0), ×2, 18 cm⁻¹, 2.1 km/s, 8.9 ps, 3.1%; branch 2 at q = (0, 1/5, 0), ×2, 20 cm⁻¹, 2.0 km/s, 8.2 ps, 3.0%; branch 1 at q = (0, 1/5, 0), ×2, 18 cm⁻¹, 2.0 km/s, 8.4 ps, 2.9%; branch 2 at q = (1/7, 1/5, 0), ×4, 27 cm⁻¹, 1.9 km/s, 5.3 ps, 2.7%. The modes nearest Γ also stand for the longer waves that the mesh misses, so their shares, and those of the lowest frequencies, depend on the mesh. The four-phonon rates are sampled at random, so the lifetime and share of a mode that is scattered mostly that way can be far off.", "It would be 15% higher without four-phonon scattering, the same with one isotope of each element, and the same by relaxation times, which treat every collision as resisting the flow. Tunnelling between modes gives 61% of it, or 0.41 W/(m K), which is left out of the shares of the heat above. Our own correction for the longest sound waves, which phono3py's mesh samples poorly, gives 7% of the conductivity. In grains of 100 nm, whose walls scatter every phonon, it is 0.64 W/(m K), or 96% as much. That includes 0.41 W/(m K) of tunnelling, which was calculated again with the walls' scattering added to the modes' widths. Of the heat in those grains, tunnelling aside, half is carried below 36 cm⁻¹ and nine tenths below 367, and the lowest three branches carry 59%. With tunnelling, the conductivity within such a grain is 0.68 W/(m K) along a, 0.65 along b and 0.61 along c. Tunnelling isn't calculated again for the mean values without four-phonon scattering and with one isotope of each element, but is held at 0.41 W/(m K).", "By the fitted force constants, the lowest optical mode at Γ is 43 cm⁻¹, moving the atoms mostly along a, with 95% of its kinetic energy on Tl; and the lowest mode of the waves that double the cell, at q = (0, 0, 1/2), is 31 cm⁻¹, moving the atoms mostly along a, with 70% of its kinetic energy on Tl and 14% on Sr. Under 40 cm⁻¹ the fit can be off by tens of cm⁻¹, and can hide a weak instability. A mode can be low because its atoms are heavy, so these shares needn't show which atom is held most loosely.", "At 600 K its phonons are strongly damped. Heat then also shifts their frequencies, which is left out, and can change the value by a third or more.", "A separate calculation of its harmonic spectrum, by frozen waves, found no imaginary mode at its own wavevectors."]}, "run_times": {"this_property": ["Drawing of randomly displaced supercells: 2 s on 4 vCPUs (AMD EPYC).", "r²SCAN single point, 74 runs: from 10 s (112 atoms, 2 k-points) to 51 s (140 atoms, 4 k-points) on 16 vCPUs, summing to 28 min.", "r²SCAN DFPT permittivity and Born charges with their ground state (28 atoms, 24 k-points, further k-points of its own for the field's response): 64 s on 4 vCPUs (Intel Xeon 6975P-C).", "phono3py and FourPhonon, phonon Boltzmann transport with three-phonon scattering and randomly sampled four-phonon processes, after a fit of force constants to given forces (28 atoms, 175 three-phonon q-points): 8.4 min on 16 vCPUs (AMD EPYC).", "Together these used 9.8 vCPU-hours."]}}